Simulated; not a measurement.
{"material": "P4/mmm TaRu(101) on Pm-3m ZrRh₃(100)", "family": "joints between two conductors", "design": {"substrate": "ZrRh3", "film": "TaRu", "fit": 1}, "method": "One abrupt interface between two stoichiometric slabs in vacuum, at 0 K, with the film strained to the substrate. Indices are on the axes of each space group's standard setting. Each crystal was relaxed beforehand in r²SCAN+rVV10 in VASP. The learned potential PET-MAD ranked its faces and endings, and with D3 chose the arrangement, and but for magnetic metals and some other magnets set the film's thinning and inner displacements and each slab's far face, which DFT holds as they are. r²SCAN+rVV10 in our DFT code (PAW, 480 eV, dipole correction) relaxed up to 6 Å on each side of the interface, and the same atoms of each slab alone, for up to three pairs of endings. The values are those of the pair with the highest work of separation less the cost of its two cuts, which is the potential's less what the bare slabs gain in DFT.", "check_against_measurements": {"summary": "The works were compared with published values for 30 pairs. The 6 pairs of solid elements, whose values rest on estimated surface energies, were 0.27 J/m² off (root mean square), but the 24 of a metal on a carbide, nitride or boride, mostly measured as liquid drops and then raised by 28% (the median by which the solid metals' calculated surface energies exceed their liquids' measured surface tensions), were 1.3 J/m² too high on average, and their differences hardly beat predicting none (1.15 against 1.26 J/m²). The work functions of 41 faces, nearly all of elements, were 0.31 eV off, and 0.11 eV too low on average. Works between other compounds, and the distance, are unchecked. About a fifth of the library was added after this comparison: most of its magnets, ordered alloys and semimetals, every crystal of over 24 atoms, and those with Pr, Nd or a noble gas.", "properties": {"work of separation": {"bar": "missed, with an error in a change of 1.18 J/m², against a bar of 0.45 and 1.44 for predicting no change", "least_change_taken_as_resolved": "1.45 J/m²"}, "contact potential": {"bar": "missed, with an error in a change of 0.41 eV, against a bar of 0.30 and 0.82 for predicting no change", "least_change_taken_as_resolved": "0.45 eV"}}}, "warnings": ["Nothing tests how far the two crystals would react in time, or whether this interface could be grown. Other faces, endings or oxygen contents can give very different values."], "substrate": {"formula": "ZrRh3", "space_group": "Pm-3m", "lattice_lengths_A": [3.922, 3.922, 3.922], "face": "(100)", "cells_in_the_ending": 1, "outer_planes_before_relaxing": "Rh₂, ZrRh at 2.0 Å", "on_the_relaxed_bare_face": "each element's outermost atom lies at a depth of 0.0 Å for Rh and 1.8 Å for Zr", "bare_work_function_eV": 4.78}, "film": {"formula": "TaRu", "space_group": "P4/mmm", "lattice_lengths_A": [3.042, 3.042, 3.378], "face": "(101)", "cells_in_the_ending": 1, "outer_planes_before_relaxing": "TaRu, TaRu at 2.3 Å", "on_the_relaxed_bare_face": "each element's outermost atom lies at a depth of 0.0 Å for Ta and 0.2 Å for Ru", "note": "The lattice lengths are the unstrained crystal's, and the bare levels the strained film's.", "bare_work_function_eV": 4.79}, "fit": "6 cells of TaRu(101) on 5 of ZrRh₃(100), with [010] along [012], in 76.9 Å² and 132 atoms; the film is strained by −3.5% and −3.9% in the plane and +4.0% along its normal", "values": {"work_of_separation_J_per_m2": 5.01, "shortest_distance_across_A": 2.42, "contact_potential_eV": 0.01}, "standard_errors": {}, "definitions": {"work_of_separation_J_per_m2": "The energy to part the interface into two relaxed slabs, with the film still strained.", "shortest_distance_across_A": "The shortest distance between an atom of the substrate and one of the film.", "contact_potential_eV": "The film's work function less the substrate's, on the bare faces that join."}, "search": ["the learned potential PET-MAD, with D3's dispersion, relaxed 32 placings of 2 pairs of endings, and has a work of separation of 5.61 J/m² for this one", "ZrRh₃ ends, before relaxing and in one cell of its face, in Rh₂, ZrRh at 2.0 Å", "TaRu ends, before relaxing and in one cell of its face, in TaRu, TaRu at 2.3 Å"], "other_endings": ["in the same DFT with ZrRh₃ ending in ZrRh, Rh₂ at 2.0 Å, which ranks 0.64 J/m² behind: contact potential +0.24 eV and work of separation 4.40 J/m², with a bare work function of 4.55 eV for ZrRh₃ and Ta–Rh nearest across (its joined cell's furthest atom, of Ru, moved 0.44 Å)"], "bonding": "shortest distance across 2.42 Å (Ta–Rh, the film's atom first); contacts within 1.17 times their covalent radii and 0.7 Å of both atoms' shortest: Ta–Rh 23.4 per nm² at 2.42–3.12 Å, Ru–Rh 16.9 per nm² at 2.58–2.97 Å", "structure": {"cell_A": [[3.922, 7.844, 0.0], [-7.844, 3.922, 0.0], [0.0, 0.0, 38.4]], "symbols": "Zr Rh Rh Rh Zr Rh Rh Rh Zr Rh Rh Rh Zr Rh Rh Rh Zr Rh Rh Rh Zr Rh Rh Rh Zr Rh Rh Rh Zr Rh Rh Rh Zr Rh Rh Rh Zr Rh Rh Rh Zr Rh Rh Rh Zr Rh Rh Rh Zr Rh Rh Rh Zr Rh Rh Rh Zr Rh Rh Rh Ta Ru Ta Ru Ta Ru Ta Ru Ta Ru Ta Ru Ta Ru Ta Ru Ta Ru Ta Ru Ta Ru Ta Ru Ta Ru Ta Ru Ta Ru Ta Ru Ta Ru Ta Ru Ta Ru Ta Ru Ta Ru Ta Ru Ta Ru Ta Ru Ta Ru Ta Ru Ta Ru Ta Ru Ta Ru Ta Ru Ta Ru Ta Ru Ta Ru Ta Ru Ta Ru Ta Ru", "substrate_atoms": 60, "positions_from_the_learned_potential_A": [[-3.92, 3.92, 7.4], [-1.96, 5.88, 7.32], [-3.92, 5.88, 9.24], [-1.96, 3.92, 9.24], [-3.92, 3.92, 11.22], [-1.96, 5.88, 11.2], [-3.92, 5.9, 13.15], [-1.97, 3.91, 13.16], [-3.95, 3.92, 15.07], [-1.96, 5.88, 15.08], [-3.81, 6.04, 17.03], [-2.14, 3.92, 17.07], [-3.92, 7.84, 7.4], [-1.96, 9.8, 7.32], [-3.92, 9.8, 9.24], [-1.96, 7.84, 9.24], [-3.92, 7.84, 11.22], [-1.96, 9.81, 11.2], [-3.91, 9.82, 13.16], [-1.95, 7.85, 13.16], [-3.88, 7.91, 15.11], [-1.91, 9.83, 15.15], [-3.8, 9.84, 17.08], [-1.79, 7.84, 17.07], [-3.92, 11.76, 7.4], [-5.88, 5.88, 7.32], [-0.0, 1.96, 9.24], [-5.88, 3.92, 9.24], [3.92, 7.84, 11.22], [-5.88, 5.88, 11.2], [-0.01, 1.95, 13.16], [-5.88, 3.93, 13.16], [-0.0, 0.01, 15.08], [-5.86, 5.95, 15.11], [-0.12, 1.93, 17.08], [-5.88, 4.18, 17.12], [0.0, 3.92, 7.4], [1.96, 5.88, 7.32], [-0.0, 5.88, 9.24], [1.96, 3.92, 9.24], [-0.0, 3.92, 11.22], [1.96, 5.88, 11.2], [-0.0, 5.87, 13.15], [-5.88, 7.84, 13.14], [-0.04, 3.86, 15.11], [1.94, 5.82, 15.11], [-0.12, 5.72, 17.04], [-5.88, 7.85, 17.07], [0.0, 7.84, 7.4], [-1.96, 1.96, 7.32], [-0.0, 9.8, 9.24], [1.96, 7.84, 9.24], [-0.0, 7.84, 11.22], [-1.96, 1.96, 11.2], [0.0, 9.8, 13.14], [1.96, 7.84, 13.16], [0.03, 7.84, 15.07], [-2.01, 1.94, 15.16], [-0.0, 9.8, 17.21], [1.96, 7.59, 17.12], [-1.62, 4.08, 31.08], [-4.22, 3.74, 30.82], [-3.58, 5.06, 28.66], [-2.25, 2.76, 28.79], [-2.06, 4.29, 26.32], [-4.67, 3.97, 26.32], [-4.52, 5.52, 24.03], [-3.23, 3.25, 23.82], [-2.59, 4.58, 21.58], [-5.23, 4.22, 21.66], [-4.67, 5.48, 19.24], [-3.31, 3.3, 19.5], [-5.54, 6.04, 31.08], [-0.3, 1.78, 30.82], [0.34, 3.1, 28.66], [-6.18, 4.72, 28.79], [-5.98, 6.25, 26.32], [-0.75, 2.01, 26.32], [-0.61, 3.57, 24.03], [-7.15, 5.19, 23.88], [1.28, 2.6, 21.68], [-1.3, 2.3, 21.61], [-0.51, 3.65, 18.95], [-7.17, 5.19, 19.54], [-2.93, 1.47, 31.08], [-1.61, 8.97, 30.82], [-4.89, 2.45, 28.66], [0.36, 7.99, 28.79], [0.56, 9.52, 26.32], [-2.06, 9.2, 26.32], [-1.91, 10.74, 24.03], [-0.63, 8.47, 23.83], [-0.01, 9.8, 21.62], [-2.63, 9.45, 21.61], [-2.0, 10.62, 19.1], [-0.64, 8.46, 19.5], [-6.85, 3.43, 31.08], [2.31, 7.01, 30.82], [-0.97, 0.49, 28.66], [-3.56, 9.95, 28.79], [-3.37, 11.48, 26.32], [1.86, 7.23, 26.32], [-1.92, 0.96, 24.03], [-4.54, 10.43, 23.87], [3.91, 7.84, 21.64], [1.3, 7.54, 21.66], [-1.95, 1.14, 19.1], [3.22, 6.57, 19.54], [-0.31, 6.69, 31.08], [-2.92, 6.36, 30.82], [-2.28, 7.68, 28.66], [-0.95, 5.38, 28.79], [-0.75, 6.91, 26.32], [-3.37, 6.58, 26.32], [-3.22, 8.13, 24.03], [-1.93, 5.86, 23.83], [-1.34, 7.18, 21.58], [-3.92, 6.83, 21.62], [-3.44, 8.11, 18.93], [-1.97, 5.88, 19.31], [-4.23, 8.66, 31.08], [1.01, 4.4, 30.82], [1.64, 5.71, 28.66], [-4.87, 7.34, 28.79], [-4.67, 8.87, 26.32], [0.56, 4.62, 26.32], [0.69, 6.18, 24.03], [-5.84, 7.81, 23.87], [-5.22, 9.15, 21.68], [-0.01, 4.92, 21.63], [0.72, 6.29, 19.24], [1.95, 3.92, 19.65]], "relaxed_positions_A": [[-3.92, 3.92, 7.4], [-1.96, 5.88, 7.32], [-3.92, 5.88, 9.24], [-1.96, 3.92, 9.24], [-3.92, 3.92, 11.22], [-1.96, 5.88, 11.2], [-3.92, 5.9, 13.16], [-1.97, 3.91, 13.16], [-3.95, 3.92, 15.09], [-1.96, 5.88, 15.09], [-3.83, 6.04, 17.03], [-2.13, 3.94, 17.11], [-3.92, 7.84, 7.4], [-1.96, 9.8, 7.32], [-3.92, 9.8, 9.24], [-1.96, 7.84, 9.24], [-3.92, 7.84, 11.22], [-1.96, 9.81, 11.2], [-3.91, 9.81, 13.17], [-1.96, 7.86, 13.16], [-3.88, 7.92, 15.11], [-1.91, 9.83, 15.16], [-3.82, 9.85, 17.11], [-1.8, 7.83, 17.11], [-3.92, 11.76, 7.4], [-5.88, 5.88, 7.32], [-0.0, 1.96, 9.24], [-5.88, 3.92, 9.24], [3.92, 7.84, 11.22], [-5.88, 5.88, 11.2], [-0.01, 1.95, 13.17], [-5.88, 3.93, 13.17], [0.0, -0.0, 15.09], [-5.87, 5.95, 15.1], [-0.1, 1.91, 17.11], [-5.88, 4.17, 17.15], [0.0, 3.92, 7.4], [1.96, 5.88, 7.32], [-0.0, 5.88, 9.24], [1.96, 3.92, 9.24], [-0.0, 3.92, 11.22], [1.96, 5.88, 11.2], [-0.01, 5.87, 13.16], [-5.88, 7.84, 13.16], [-0.04, 3.85, 15.11], [1.94, 5.82, 15.1], [-0.09, 5.72, 17.03], [-5.88, 7.85, 17.08], [0.0, 7.84, 7.4], [-1.96, 1.96, 7.32], [-0.0, 9.8, 9.24], [1.96, 7.84, 9.24], [-0.0, 7.84, 11.22], [-1.96, 1.96, 11.2], [-0.0, 9.8, 13.14], [1.96, 7.84, 13.17], [0.02, 7.85, 15.09], [-2.02, 1.94, 15.16], [0.0, 9.8, 17.24], [1.96, 7.59, 17.15], [-1.83, 4.19, 31.08], [-4.44, 3.85, 30.83], [-3.8, 5.17, 28.67], [-2.47, 2.87, 28.8], [-2.27, 4.4, 26.33], [-4.89, 4.07, 26.33], [-4.53, 5.53, 24.01], [-3.25, 3.26, 23.89], [-2.58, 4.58, 21.61], [-5.24, 4.23, 21.68], [-4.66, 5.49, 19.23], [-3.29, 3.32, 19.54], [-5.75, 6.15, 31.08], [-0.51, 1.89, 30.83], [0.12, 3.21, 28.67], [-6.39, 4.83, 28.8], [-6.19, 6.36, 26.33], [-0.96, 2.11, 26.33], [-0.61, 3.58, 24.01], [-7.16, 5.21, 23.94], [1.29, 2.6, 21.69], [-1.3, 2.31, 21.64], [-0.5, 3.64, 18.97], [-7.16, 5.2, 19.57], [-3.14, 1.57, 31.08], [-1.82, 9.08, 30.83], [-5.11, 2.55, 28.67], [0.15, 8.1, 28.8], [0.34, 9.63, 26.33], [-2.27, 9.3, 26.33], [-1.92, 10.75, 24.01], [-0.64, 8.48, 23.89], [0.0, 9.8, 21.64], [-2.63, 9.46, 21.64], [-1.96, 10.62, 19.14], [-0.64, 8.44, 19.54], [-7.06, 3.53, 31.08], [2.1, 7.12, 30.83], [-1.18, 0.59, 28.67], [-3.78, 10.06, 28.8], [-3.58, 11.59, 26.33], [1.65, 7.34, 26.33], [-1.92, 0.97, 24.02], [-4.55, 10.45, 23.93], [3.92, 7.84, 21.66], [1.3, 7.54, 21.68], [-1.97, 1.14, 19.13], [3.23, 6.57, 19.57], [-0.52, 6.8, 31.08], [-3.13, 6.47, 30.83], [-2.49, 7.78, 28.67], [-1.16, 5.48, 28.8], [-0.97, 7.02, 26.33], [-3.58, 6.69, 26.33], [-3.22, 8.14, 24.01], [-1.94, 5.87, 23.9], [-1.33, 7.18, 21.62], [-3.92, 6.84, 21.65], [-3.42, 8.13, 18.97], [-1.96, 5.88, 19.33], [-4.45, 8.76, 31.08], [0.79, 4.51, 30.83], [1.43, 5.82, 28.67], [-5.08, 7.44, 28.8], [-4.89, 8.98, 26.33], [0.34, 4.73, 26.33], [0.69, 6.19, 24.01], [-5.86, 7.83, 23.92], [-5.21, 9.16, 21.69], [-0.02, 4.93, 21.64], [0.73, 6.28, 19.23], [1.96, 3.92, 19.65]], "largest_force_eV_per_A": 0.054}, "run_times": ["structure search with the learned potential PET-MAD and D3 (132 atoms): 155 s on 16 vCPUs (Intel Xeon).", "r²SCAN+rVV10 relaxation of a slab in our DFT code, 5 runs (60 to 132 atoms): 34 to 679 s each on 16 vCPUs (AMD EPYC, Intel Xeon).", "r²SCAN+rVV10 single point of a slab in our DFT code, 5 runs (60 to 132 atoms): 40 to 645 s each on 16 vCPUs (AMD EPYC, Intel Xeon)."]}